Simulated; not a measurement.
{"formula": "Ba2CaIrO6", "space_group": "Fm-3m", "property": "altermagnetism and spin splitting", "method": {"name": "r²SCAN", "program": "dft", "known_error": "Its classing of a given order agreed with a second analysis for all 137 antiferromagnets in our tests, so it is as sure as the calculated order and structure."}, "notes": ["The values leave out spin–orbit coupling.", "The remaining notes are on the crystal's structure and ground state.", "The magnetic orders were compared without spin–orbit coupling, which is strong on Ir, and can change which is lowest.", "r²SCAN can choose the wrong magnetic order, or give one to a crystal that really has none."], "caution": "The crystal's structure or ground state is in some doubt; see the notes after the results.", "values": {"is_altermagnet": false, "largest_spin_moment_within_a_sphere_μB": 1.14}, "structure": {"cell": {"a": 8.37}, "sites": [["Ba", "8c", 0.25, 0.25, 0.25], ["Ca", "4a", 0, 0, 0], ["Ir", "4b", 0.5, 0.5, 0.5], ["O", "24e", 0.2698, 0, 0]], "relaxed_in": "r²SCAN", "starting_structure": "a measured one from the Crystallography Open Database"}, "ground_state": {"method": "r²SCAN", "program": "dft", "energy_above_hull_meV_per_atom": 0, "magnetic_order": "antiferromagnetic"}, "notes_on_the_results": {"notes": ["In the calculated order, spins are opposed in 2/3 of the Ir–Ir pairs at 5.92 Å and in none at 8.37 Å. The real crystal's pattern can be another.", "It isn't an altermagnet, since a translation takes one spin's atoms to the other's, which makes the two spins' bands the same at every k-point. None of the orders that were searched is one.", "The remaining notes are on the crystal's structure and ground state.", "Without a U, the gap in r²SCAN of a compound with moments on an open d shell can be several times too narrow."]}}